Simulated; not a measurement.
{"formula": "NbPd6Pt2", "space_group": "C2/m", "property": "relaxed structure and formation energy", "method": {"name": "r²SCAN", "program": "dft", "known_error": "On alloys and other crystals with few anions or none in our tests, it missed measured formation enthalpies by 0.05 eV per atom and volumes by 1.5% on average. Its competing phases and elements may have used any of our builds. Put on one zero, their energies agreed within 0.13 meV per atom in nine of ten, but about one magnetic run in fifty ended in another state."}, "notes": ["A learned potential took the relaxation's first steps, and DFT finished it. No distortion of lower symmetry was looked for, except any that an order of spins or orbitals brings, so the crystal may be unstable against one.", "The values with spin–orbit coupling rest on a further run, with no atom moved. All the others leave it out.", "The hull is built from a list of measured and predicted phases of these elements, in the same method. Most of those were relaxed by a learned potential and then loosely by DFT, which in a few left the potential's cell as it was.", "In our tests the cohesive energies of 22 transition metals missed by 0.4 eV per atom on average, and a compound carries its elements' errors in proportion.", "The states at the Fermi level are averaged over about 0.1 eV.", "A label such as Pd1 counts that element's sites, in the structure's order.", "The formation energy is relative to bcc Nb, fcc Pd (ferromagnetic in r²SCAN, unlike the real metal; the moments lower that metal by about 10 meV per Pd atom) and fcc Pt.", "Our list of phases has no other structure of this formula, so none was compared."], "structure": {"cell": {"a": 11.765, "b": 3.908, "c": 6.244, "beta": 108.09}, "sites": [["Nb", "2a", 0, 0, 0], ["Pd", "4i", 0.1113, 0, 0.6713], ["Pd", "4i", 0.2215, 0, 0.3308], ["Pd", "4i", 0.3361, 0, 0.9978], ["Pt", "4i", 0.4467, 0, 0.6735]], "relaxed_in": "r²SCAN", "before_relaxation": {"source": "a calculated one from the Alexandria database", "space_group": "C2/m", "cell": {"a": 11.877, "b": 3.959, "c": 6.281, "beta": 108.19}, "sites": [["Nb", "2a", 0, 0, 0], ["Pd", "4i", 0.111, 0, 0.6708], ["Pd", "4i", 0.2214, 0, 0.3312], ["Pd", "4i", 0.3361, 0, 0.998], ["Pt", "4i", 0.4465, 0, 0.6735]]}}, "values": {"formation_energy_eV_per_atom": -0.337, "energy_above_hull_meV_per_atom": 0, "cohesive_energy_eV_per_atom": 5.05, "band_gap_eV": 0.0, "states_at_fermi_level_per_eV_per_atom": 0.71, "unenhanced_sommerfeld_coefficient_mJ_per_K2_per_mol_of_atoms": 1.68, "density_g_per_cm3": 13.65, "volume_Å3_per_atom": 15.16, "magnetic_order": "none", "formation_energy_with_spin_orbit_eV_per_atom": -0.331, "band_gap_with_spin_orbit_eV": 0.0, "states_at_fermi_level_with_spin_orbit_per_eV_per_atom": 0.73, "dimensions_of_bonding": 3, "is_polar": false, "nearest_neighbours_Å": {"Pd–Pt": 2.73, "Nb–Pd": 2.74, "Pd–Pd": 2.76}, "neighbours": {"Nb": "8 Pd (4 at 2.74, 2 at 2.76 and 2 at 2.78 Å) and 4 Pt at 2.75 Å [cuboctahedron]", "Pd1": "4 Pt (2 at 2.75 and 2 at 2.83 Å), 1 Nb at 2.76 Å and 7 Pd at 2.77 to 2.82 Å [cuboctahedron]", "Pd2": "8 Pd at 2.76 to 2.81 Å, 3 Pt (2 at 2.77 and 1 at 2.84 Å) and 1 Nb at 2.78 Å [cuboctahedron]", "Pd3": "2 Pt at 2.73 and 2.74 Å, 2 Nb at 2.74 Å and 8 Pd at 2.76 to 2.82 Å [cuboctahedron]", "Pt": "9 Pd at 2.73 to 2.84 Å, 2 Nb at 2.75 Å and 1 Pt at 2.82 Å [cuboctahedron]"}, "shortest_distances_of_other_pairs_Å": {"Nb–Nb": 3.91}, "lowest_mixture_of_other_formulas": [{"formula": "NbPd8", "space_group": "I4/mmm", "share_of_atoms": 0.5, "formation_energy_eV_per_atom": -0.299, "structure_is_from": "OQMD"}, {"formula": "NbPd4Pt4", "space_group": "I4/mmm", "share_of_atoms": 0.5, "formation_energy_eV_per_atom": -0.375, "structure_is_from": "Alexandria"}], "energy_above_that_mixture_meV_per_atom": 0}, "notes_on_the_results": {"notes": ["The relaxed crystal is itself among the listed phases, one from Alexandria.", "No lower state came from starting with parallel or opposed spins."]}, "run_times": {"relaxation_and_ground_state": ["The learned potential PET-MAD, first guess at the structure, which DFT may not use (9 atoms): 12 s on 4 vCPUs (AMD EPYC).", "r²SCAN single point, 9 runs (9 atoms): from 8 s (225 k-points, light settings) to 22 s (225 k-points, spin-polarised, light settings) on 4 vCPUs (AMD EPYC), summing to 2.1 min.", "r²SCAN single point, 5 runs: from 13 s (9 atoms, 720 k-points) to 28 s (18 atoms, 144 k-points, spin-polarised, light settings) on 16 vCPUs (AMD EPYC), summing to 98 s.", "r²SCAN relaxation (9 atoms, 288 k-points, 5 steps): 14 s on 16 vCPUs (AMD EPYC).", "r²SCAN single point with band energies (9 atoms, 360 k-points, bands at 463 k-points): 19 s on 16 vCPUs (AMD EPYC).", "r²SCAN single point with density of states (9 atoms, 196 k-points, 1,568-point k-mesh for the density of states): 11 s on 16 vCPUs (AMD EPYC).", "r²SCAN+SOC single point with density of states (9 atoms, 196 k-points, 1,568-point k-mesh for the density of states): 51 s on 16 vCPUs (AMD EPYC).", "Together these used 61 vCPU-minutes."]}}